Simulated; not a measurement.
{"formula": "KLiGa2H8", "space_group": "R-3", "property": "effective masses", "method": {"name": "r²SCAN without spin–orbit coupling or phonons, as the bare bands' conductivity masses, averaged over each edge's carriers at 300 K", "program": "The DFT code and BoltzTraP2 26.3.1", "known_error": "In our tests against HSE06 with spin–orbit coupling, r²SCAN's mean masses were 8% off for the electrons of 12 semiconductors and 13% off for the holes of nine, which were mostly too light."}, "notes": ["A carrier's mass is the harmonic mean over directions.", "The distance to the next band is the least at one k-point, among the states within 0.1 eV of the edge.", "Coordinates of k are in the reciprocal axes of the conventional cell.", "The remaining notes are on the crystal's structure and ground state.", "The gap in r²SCAN is typically 20 to 30% too narrow, by our tests."], "caution": "Some of these results are doubtful; see the notes after them.", "values": {"electron_mass_mₑ": 0.68, "electron_masses_by_direction_mₑ": {"in the ab plane": 0.55, "along c": 1.2}, "electron_density_of_states_mass_mₑ": 2.9, "effective_density_of_conduction_states_at_300_K_per_cm3": 1.3e+20, "conduction_bottom_at": "near k = (0.44, −0.43, 1.38)", "distance_to_the_next_conduction_band_eV": 0.36, "hole_mass_mₑ": 1.6, "hole_masses_by_direction_mₑ": {"in the ab plane": 1.8, "along c": 1.3}, "hole_density_of_states_mass_mₑ": 5.4, "effective_density_of_valence_states_at_300_K_per_cm3": 3.1e+20, "valence_top_at": "near k = (0.18, −0.17, 0.35)", "distance_to_the_next_valence_band_eV": 0.14}, "structure": {"cell": {"a": 4.855, "c": 22.716}, "sites": [["K", "3a", 0, 0, 0], ["Li", "3b", 0, 0, 0.5], ["Ga", "6c", 0, 0, 0.2406], ["H", "6c", 0, 0, 0.3109], ["H", "18f", 0.0136, 0.3645, 0.887]], "relaxed_in": "r²SCAN", "starting_structure": "a calculated one, made by putting other elements into a structure from the Materials Project or the Crystallography Open Database and relaxing it with the learned potential PET-OMat"}, "ground_state": {"method": "r²SCAN", "program": "dft", "energy_above_hull_meV_per_atom": 11, "magnetic_order": "none"}, "notes_on_the_results": {"notes": ["HSE06 puts the conduction bottom at zone-boundary point k = (0, 0.5, 1), so the electrons' masses may differ from these."]}, "run_times": {"this_property": ["r²SCAN single point with band energies, 3 runs (12 atoms, 64 k-points): from 7 s (bands at 18 k-points) to 15 s (bands at 68 k-points) on 4 vCPUs (Intel Xeon), summing to 29 s.", "r²SCAN single point with band energies, 4 runs (12 atoms, 64 k-points): from 4 s (bands at 261 k-points) to 5 s (bands at 320 k-points) on 16 vCPUs (AMD EPYC), summing to 18 s.", "BoltzTraP2, band interpolation and Boltzmann transport (12 atoms, 7 bands, 574 irreducible k-points): 40 s on 4 vCPUs (AMD EPYC).", "Together these used 9.4 vCPU-minutes."]}}